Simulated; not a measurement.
{"material": "amorphous Si₃₈H₃₅C₂₇ at 2.136 g/cm³", "family": "covalent amorphous films", "design": {"base": "Si", "second": "H", "second_percent": 35, "third": "C", "third_percent": 27, "fourth": null, "fourth_percent": 0, "packing": 95}, "nominal_atomic_percent": {"C": 27.0, "H": 35.0, "Si": 38.0}, "method": "One cell of this glass, which learned potentials quenched from the melt and DFT then relaxed. One cell's values scatter about the glass's. Springs hindered gas molecules from forming while it was hot, and where there is Si they also hinder any O from bonding to C or H. The density is an input. So fast a quench leaves far more dangling bonds than a real film has, and the composition may really crystallise or unmix. VASP then calculated the cells in r²SCAN+rVV10 at one k-point, without spin. A cell counts as relaxed if no force is over 0.15 eV/Å. A learned potential proposes how the ions follow a strain or a field, and directions in which it slides are pinned. That can leave one cell's modulus a fifth too high. The moduli are Voigt's averages, an upper bound. Neighbours are counted within 0.4 Å of the sum of their covalent radii but not across four-membered rings, and their means are over the atoms other than hydrogen. The mean bond length averages each kind of bond's median, and leaves out bonds to hydrogen. The formation energy is from the elements' crystals and molecules, whose runs had their own cutoff and k-meshes, with no correction. The electrons' responses are plain r²SCAN's. The spectrum is of independent electrons on a finer mesh, with the empty bands raised by HSE06's shift. The index is at 633 nm, from ε∞ in a finite field, with that spectrum's dispersion. A defect's absorption can pull a cell's index below √ε∞.", "check_against_measurements": {"summary": "Against measurements on deposited films, at their measured densities, this method's mean error, and its root-mean-square error in a change, were: Young's modulus 15% high and 31% (9 cases, and 4 with no value); index 31% high and 76% (10 cases, and 7 with no value); dielectric constant κ 4% low and 23% (13 cases, and 1 with no value). Over amorphous materials of all sorts, they were 1% high and 2% for 50 bond lengths, and 1% high and 13% for 53 coordination numbers. The index did no better than predicting no change. No formation energy or thermal conductivity was compared.", "properties": {"Young's modulus": {"bar": "missed, with an error in a change of 31%, against a bar of 22% and 143% for predicting no change", "least_change_taken_as_resolved": "37%"}, "dielectric constant κ": {"bar": "missed, with an error in a change of 23%, against a bar of 15% and 40% for predicting no change", "least_change_taken_as_resolved": "27%"}, "mean bond length": {"bar": "missed, with an error in a change of 2.7% among films, against a bar of 2% and 22% for predicting no change", "least_change_taken_as_resolved": "4%"}, "mean coordination number": {"bar": "missed, with an error in a change of 13% (15% among films), against a bar of 10% and 69% for predicting no change", "least_change_taken_as_resolved": "17%"}}, "failed": {"refractive index": "an error in a change of 76%, against a bar of 3.5% and 18% for predicting no change"}}, "caution": "Some of these results are doubtful; see the notes after them.", "atoms_in_the_cell": {"C": 36, "H": 46, "Si": 50}, "density_g_per_cm3": 2.136, "youngs_modulus_gpa": 111.255, "mean_coordination": 3.93, "mean_bond_length_angstrom": 1.913, "formation_energy_ev_per_atom": 0.095, "pressure_gpa": -2.612, "static_dielectric_constant": 10.058, "refractive_index": 2.496, "bulk_modulus_gpa": 63.508, "shear_modulus_gpa": 46.048, "electronic_dielectric_constant": 6.0, "hse06_gap_between_levels_at_gamma_ev": 1.384, "failures": [], "structure_from_the_learned_potential": {"cubic_cell_side_angstrom": 11.354, "positions_angstrom": {"C": [[0.534, 3.227, 11.205], [10.461, 4.214, 7.234], [7.681, 2.932, 8.095], [5.352, 6.2, 0.423], [8.386, 10.066, 9.962], [3.478, 7.581, 5.419], [8.408, 7.261, 0.068], [2.124, 8.518, 8.24], [6.425, 0.718, 6.15], [9.623, 3.108, 1.717], [7.397, 9.364, 7.54], [3.984, 2.073, 7.544], [5.791, 0.425, 9.165], [3.266, 0.431, 4.845], [1.386, 0.292, 7.682], [10.577, 9.987, 7.634], [7.804, 1.653, 11.01], [1.39, 6.851, 3.335], [9.628, 1.409, 6.328], [10.316, 0.302, 0.469], [3.185, 1.871, 10.089], [9.159, 7.22, 8.245], [5.719, 3.567, 9.877], [7.317, 4.391, 1.048], [5.985, 7.221, 6.266], [5.244, 8.897, 9.853], [11.204, 5.813, 0.728], [6.782, 6.251, 9.049], [1.448, 9.689, 5.502], [9.344, 4.469, 10.093], [5.849, 9.871, 4.583], [6.621, 10.129, 1.102], [4.216, 10.188, 7.082], [0.574, 5.733, 8.923], [0.198, 7.286, 6.2], [10.199, 1.485, 9.193]], "H": [[2.157, 2.351, 3.194], [0.381, 7.975, 10.208], [5.561, 1.303, 1.185], [6.232, 5.763, 3.945], [11.2, 3.125, 4.752], [4.458, 4.961, 5.378], [2.658, 5.97, 1.154], [3.308, 10.64, 9.513], [5.728, 8.107, 2.597], [4.759, 3.424, 1.051], [1.22, 0.705, 10.488], [1.834, 10.451, 2.627], [5.535, 1.04, 3.443], [5.594, 4.49, 7.284], [0.677, 0.456, 4.2], [7.305, 6.737, 2.432], [3.276, 4.322, 8.878], [8.55, 5.047, 3.407], [7.64, 1.005, 2.312], [9.648, 0.758, 3.217], [0.784, 3.999, 2.607], [3.766, 5.888, 7.488], [0.349, 1.554, 2.352], [8.179, 7.147, 4.556], [3.955, 2.625, 6.606], [10.538, 9.93, 2.587], [8.912, 3.634, 5.077], [7.94, 8.927, 3.128], [7.63, 5.177, 5.797], [10.356, 5.716, 4.213], [1.628, 7.997, 0.929], [1.433, 2.961, 8.307], [3.242, 8.962, 3.132], [2.004, 2.808, 5.507], [1.88, 4.601, 6.668], [7.362, 2.938, 3.481], [0.741, 10.125, 9.983], [10.093, 9.345, 4.888], [4.12, 3.006, 4.382], [4.135, 6.498, 9.347], [4.128, 4.899, 2.481], [2.478, 6.966, 10.495], [3.006, 4.262, 11.28], [3.96, 9.158, 1.003], [8.484, 10.449, 5.222], [2.658, 2.359, 1.361]], "Si": [[9.471, 3.256, 8.615], [8.505, 6.279, 9.791], [7.896, 1.745, 6.669], [7.054, 6.319, 5.046], [9.091, 0.446, 10.408], [5.003, 9.808, 0.174], [2.36, 2.929, 0.041], [7.25, 7.447, 7.632], [3.784, 9.337, 8.662], [4.282, 0.37, 10.326], [11.352, 1.473, 10.693], [10.605, 6.252, 7.558], [11.063, 9.193, 5.983], [4.42, 6.184, 6.206], [8.182, 9.214, 0.265], [6.668, 10.064, 9.135], [6.511, 4.463, 8.45], [1.781, 10.834, 4.053], [8.159, 3.851, 2.631], [3.043, 7.571, 3.605], [10.27, 1.365, 2.021], [1.454, 7.257, 9.484], [4.107, 6.253, 1.865], [6.529, 9.307, 2.895], [2.569, 10.92, 6.381], [6.911, 0.692, 1.075], [2.382, 1.601, 8.404], [1.239, 6.714, 1.557], [8.577, 3.382, 0.16], [0.134, 6.611, 4.491], [0.882, 4.363, 7.73], [10.256, 9.818, 1.129], [10.671, 0.57, 7.579], [7.195, 10.345, 5.902], [4.921, 8.772, 5.775], [6.755, 2.024, 9.554], [5.65, 4.282, 0.258], [7.172, 6.248, 1.069], [5.168, 0.256, 4.631], [11.21, 4.017, 1.461], [5.339, 6.964, 10.042], [10.108, 3.081, 5.755], [9.098, 9.177, 8.391], [4.144, 3.139, 9.102], [1.956, 8.103, 6.342], [0.89, 10.006, 8.526], [5.107, 0.547, 7.446], [10.022, 7.308, 1.069], [11.164, 4.867, 10.446], [2.864, 2.213, 4.469]]}}, "structure_relaxed_by_dft": {"cubic_cell_side_angstrom": 11.354, "positions_angstrom": {"C": [[0.565, 3.23, 11.187], [10.399, 4.22, 7.145], [7.688, 2.931, 8.122], [5.382, 6.205, 0.416], [8.397, 10.068, 9.968], [3.487, 7.571, 5.372], [8.426, 7.272, 0.055], [2.129, 8.428, 8.162], [6.418, 0.753, 6.137], [9.668, 3.119, 1.697], [7.424, 9.393, 7.518], [3.98, 2.021, 7.591], [5.865, 0.417, 9.173], [3.236, 0.461, 4.87], [1.401, 0.248, 7.719], [10.615, 9.95, 7.66], [7.856, 1.701, 11.023], [1.407, 6.948, 3.235], [9.656, 1.339, 6.372], [10.353, 0.289, 0.465], [3.24, 1.911, 10.158], [9.161, 7.229, 8.217], [5.729, 3.59, 9.877], [7.349, 4.401, 1.055], [5.984, 7.27, 6.274], [5.261, 8.871, 9.801], [11.251, 5.815, 0.705], [6.803, 6.246, 9.03], [1.446, 9.694, 5.487], [9.366, 4.48, 10.079], [5.808, 9.913, 4.561], [6.546, 10.122, 1.079], [4.207, 10.178, 7.077], [0.544, 5.685, 8.826], [0.162, 7.284, 6.111], [10.236, 1.483, 9.198]], "H": [[2.154, 2.342, 3.172], [0.388, 7.893, 10.152], [6.046, 1.679, 1.839], [6.257, 5.825, 3.926], [10.318, 3.339, 4.41], [4.543, 4.961, 5.391], [2.73, 5.965, 1.131], [3.1, 10.405, 9.538], [5.686, 8.091, 2.612], [4.763, 3.437, 1.064], [1.269, 0.691, 10.45], [1.895, 10.442, 2.602], [5.48, 1.138, 3.481], [5.613, 4.477, 7.276], [0.682, 0.447, 4.139], [7.321, 6.754, 2.426], [3.283, 4.331, 8.828], [8.554, 4.968, 3.483], [8.041, 0.64, 2.112], [9.778, 0.815, 3.27], [0.828, 3.98, 2.608], [3.764, 5.89, 7.472], [0.412, 1.59, 2.26], [8.187, 7.237, 4.537], [3.867, 2.521, 6.629], [10.53, 9.984, 2.636], [8.27, 3.198, 5.595], [7.891, 8.951, 3.118], [7.666, 5.259, 5.787], [10.471, 5.586, 4.148], [1.729, 7.987, 0.747], [1.37, 2.946, 8.284], [3.322, 9.025, 3.135], [1.528, 2.54, 5.468], [1.835, 4.563, 6.565], [7.459, 2.831, 3.448], [0.796, 10.053, 10.001], [10.057, 9.416, 4.907], [3.737, 3.191, 4.736], [4.154, 6.436, 9.358], [4.248, 4.97, 2.548], [2.508, 6.823, 10.383], [3.021, 4.346, 11.265], [3.881, 9.126, 0.883], [8.458, 10.468, 5.156], [2.702, 2.498, 1.421]], "Si": [[9.464, 3.237, 8.625], [8.529, 6.294, 9.781], [7.896, 1.865, 6.585], [7.064, 6.397, 5.029], [9.106, 0.463, 10.427], [4.927, 9.83, 0.086], [2.404, 2.995, 0.064], [7.255, 7.469, 7.643], [3.743, 9.348, 8.689], [4.685, 0.702, 10.732], [0.04, 1.451, 10.697], [10.585, 6.244, 7.49], [11.056, 9.213, 5.974], [4.432, 6.2, 6.194], [8.177, 9.235, 0.299], [6.685, 10.067, 9.132], [6.537, 4.456, 8.447], [1.794, 10.82, 4.032], [8.196, 3.815, 2.616], [3.068, 7.622, 3.549], [10.308, 1.365, 2.003], [1.466, 7.176, 9.403], [4.138, 6.28, 1.834], [6.477, 9.327, 2.86], [2.567, 10.912, 6.386], [6.929, 0.759, 1.093], [2.463, 1.456, 8.548], [1.266, 6.779, 1.454], [8.618, 3.399, 0.15], [0.097, 6.67, 4.353], [0.857, 4.292, 7.646], [10.286, 9.776, 1.18], [10.726, 0.533, 7.612], [7.181, 10.374, 5.877], [4.896, 8.816, 5.773], [6.771, 2.024, 9.583], [5.676, 4.276, 0.266], [7.203, 6.264, 1.054], [5.148, 0.316, 4.658], [11.258, 4.026, 1.451], [5.355, 6.961, 10.028], [9.919, 3.018, 5.8], [9.111, 9.188, 8.396], [4.147, 3.153, 9.1], [1.944, 8.071, 6.284], [0.936, 9.925, 8.539], [5.135, 0.524, 7.493], [9.972, 7.286, 1.261], [11.181, 4.866, 10.416], [2.65, 2.195, 4.544]]}}, "notes_on_the_results": {"known_limit": "A later test found that the cells of amorphous Si₃₈H₃₅C₂₇ at 2.136 g/cm³ (a packing of 95) have partly unmixed. On average, H is 56% of the atoms in a cell's richer half and 15% in the other, where a random mix would give about 42% and 28%. The means over the cells may therefore depend on their size, and needn't be a uniform film's. "}, "run_times": ["melt and quenches on learned NEPs in LAMMPS, and an anneal on PET-MAD-S 1.6, 6 runs (131 to 132 atoms): 7,036 to 11,111 s each on 4 vCPUs (AMD EPYC).", "r²SCAN+rVV10 relaxation in VASP, 6 runs (131 to 132 atoms): 360 to 1,179 s each on 16 vCPUs (AMD EPYC, Intel Xeon).", "r²SCAN response to a field in VASP, 4 runs (131 to 132 atoms): 601 to 2,126 s each on 16 vCPUs (AMD EPYC, Intel Xeon).", "r²SCAN+rVV10 force constants in VASP, 4 runs (131 to 132 atoms): 485 to 924 s each on 16 vCPUs (AMD EPYC, Intel Xeon).", "r²SCAN+rVV10 elastic constants in VASP, 6 runs (131 to 132 atoms): 791 to 1,639 s each on 16 vCPUs (AMD EPYC).", "HSE06 levels in VASP, 4 runs (131 to 132 atoms): 86 to 151 s each on 16 vCPUs (AMD EPYC, Intel Xeon).", "r²SCAN optical spectrum in VASP, 4 runs (131 to 132 atoms): 421 to 594 s each on 16 vCPUs (AMD EPYC, Intel Xeon)."]}